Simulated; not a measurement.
{"formula": "CaGeS2", "space_group": "Pmc2_1", "property": "Pockels effect", "method": {"name": "r²SCAN perturbation theory for χ⁽²⁾, the Raman tensors, the Born charges and the vibrations at Γ, in a clamped cell at 0 K and at low optical frequency", "program": "The DFT code, with our own scripts for combining those by Veithen, Gonze and Ghosez's formula", "known_error": "In our tests on three crystals whose gaps in r²SCAN are under 1.5 eV, CdSe's r was 0.9 times the measured one, GaAs's 1.4 times, and CuCl's had the wrong sign."}, "notes": ["r is in Voigt's notation, with x, y and z along a, b and c. Symmetry gives the entries that aren't listed, and all change sign in the inverted crystal.", "Each largest value is over all polarisations of the light and directions of the field. The field's sense, which isn't given, is the one that makes r positive, and its parts' signs follow that.", "A field E changes the refractive index n by −n³rE/2."], "values": {"largest_r_pm_per_V": 7.66, "largest_n3r_pm_per_V": 170, "largest_n3r_over_the_permittivity_along_the_field_pm_per_V": 6.34, "of_the_largest_r": {"light_polarised": "along c", "field": "along c", "electrons_part_pm_per_V": 1.03, "ions_part_pm_per_V": 6.63, "clamped_permittivity_along_the_field": 24.8, "vibrations_that_give_most": [{"frequency_cm-1": 42, "part_pm_per_V": 4.63, "kinetic_energy": "40% on Ge, 37% on S and 23% on Ca"}, {"frequency_cm-1": 332, "part_pm_per_V": 2.14, "kinetic_energy": "72% on S and 27% on Ge"}]}, "of_the_largest_n3r": {"light_polarised": "at θ = 41° from z and φ = 0° from x", "field": "at θ = 45° from z and φ = 0° from x", "refractive_index": 2.996, "r_pm_per_V": 6.32, "electrons_part_pm_per_V": 2.72, "ions_part_pm_per_V": 3.6, "vibrations_that_give_most": [{"frequency_cm-1": 42, "part_pm_per_V": 1.96, "kinetic_energy": "40% on Ge, 37% on S and 23% on Ca"}, {"frequency_cm-1": 142, "part_pm_per_V": 0.93, "kinetic_energy": "79% on S and 16% on Ge"}]}, "r_pm_per_V": {"r33": 7.66, "r51": 4.51, "r23": 4.09, "r42": 1.24, "r13": 0.27}, "electrons_parts_pm_per_V": {"r33": 1.03, "r51": 2.59, "r23": 0.67, "r42": 0.82, "r13": 1.6}, "ions_parts_pm_per_V": {"r33": 6.63, "r51": 1.91, "r23": 3.42, "r42": 0.41, "r13": -1.34}, "refractive_indices_for_light_polarised": {"along a": 3.485, "along b": 3.039, "along c": 2.737}}, "structure": {"cell": {"a": 3.929, "b": 3.971, "c": 10.846}, "sites": [["Ca", "2a", 0, 0.1901, 0], ["Ge", "2b", 0.5, 0.3786, 0.2346], ["S", "2a", 0, 0.2402, 0.7252], ["S", "2b", 0.5, 0.3097, 0.4454]], "relaxed_in": "r²SCAN", "starting_structure": "a calculated one from the Open Quantum Materials Database"}, "ground_state": {"method": "r²SCAN", "program": "dft", "energy_above_hull_meV_per_atom": 87, "magnetic_order": "none"}, "notes_on_the_results": {"notes": ["The electrons' response keeps r²SCAN's own gap, which is about 0.8 eV on its k-mesh, though a mesh can miss the band edges. The cell is clamped, as above its acoustic resonances, so the part that a piezoelectric strain adds is left out.", "An assumed error of 0.06 eV/Å² in the force constants could change the largest r by about 1.00 pm/V.", "The ratio of n³r to the clamped permittivity along the field is largest for about the same light and field as r.", "The remaining notes are on the crystal's structure and ground state.", "At its size, the gap in r²SCAN is typically 20 to 40% too narrow, by our tests, and can be under half the real one."]}, "run_times": {"this_property": ["r²SCAN DFPT Raman tensors and χ⁽²⁾ with their ground state (8 atoms, 108 k-points, 1,440-point k-mesh for the density and further k-points of its own for the field's response): 14 min on 16 vCPUs (Intel Xeon).", "r²SCAN DFPT Γ-point phonons, permittivity and Born charges with their ground state (8 atoms, 128 k-points, 1,000-point k-mesh for the density and further k-points of its own for the field's response): 48 s on 16 vCPUs (AMD EPYC).", "Together these used 4.0 vCPU-hours."]}}